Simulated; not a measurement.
{"step": "Ru(Me-amd)2(CO)* → Ru(Me-amd)2* + CO*", "abbreviations": {"Me-amd": "N,N'-dimethylacetamidinate, C4H9N2"}, "face": "Ru(0001)", "about": "Part of a network of reactions for the thermal atomic layer deposition of Ru on itself. The slab was cut from the crystal at rev-vdW-DF2's lattice (a = 2.711, c = 4.276 Å), and is 6.4 Å thick, with its lowest 50% of atoms held. In rev-vdW-DF2's tests of this slab with Cl, CO and an adatom, a finer k-mesh than the energies' moved an energy of adsorption by up to 0.01 eV (0.5%), a wider cell (where the site was the same) by 0.01 eV (0.6%), and more held layers by 0.07 eV (3.3%), where the percentages are of those energies' mean size.", "method": "Plane-wave PAW DFT in our DFT code. rev-vdW-DF2 made the structures and vibrations, from starts that learned potentials proposed, and r²SCAN+rVV10, optB88-vdW and RPBE are single points on those structures. optB88-vdW is close kin to rev-vdW-DF2, so their agreement shows little, and RPBE has no dispersion, so it binds large fragments too weakly. A star marks what is adsorbed. Each fragment is alone in its cell on a clean face, where a film that grows is crowded and rough. Energies are electronic, with no zero-point energy unless they say so. The slab is Ru100, with its lowest 50 atoms held, in a cell of 1.59 nm² by 25 Å, with a dipole correction. Its k-mesh is 2×2 shifted for structures and 3×3 shifted for energies, which are extrapolated from a Gaussian smearing of 0.2 eV. Each energy had a search for lower electronic states. rev-vdW-DF2's also tested for a magnet, and the other methods have spin only where it found one. Wavenumbers are with the slab held still, so by the reduced mass the stretch of a bond to one of its atoms is too low, by up to about half where that atom is much the lighter. Reactants and products are each at their lowest found, and apart, from runs that aren't among those timed here. Atoms count as bonded within 1.22 times the sum of their covalent radii plus 0.1 Å, and hollows of different stacking aren't told apart.", "search": "The learned potential PET-MAD began 18 scans and 40 guesses with the bonds half made, and refined the lowest, which it also tried at 24 other places. Another learned potential climbed from 32 copies of the lowest tops. DFT tried 4 of the lowest paths, and a lower one may exist. Moves between sites and conformers are taken to be faster than the step. One calculator jumped between all these structures, which is the likely cause of any warning on its trajectory's energy.", "known_errors": ["Against 15 barriers of small molecules on Ru, Rh, Ir and NiAl, derived from measurements (three are those of functionals that match molecular beams, one of them RPBE), the mean absolute error was 0.41 eV (46% of the mean size) in rev-vdW-DF2, 0.50 (55%) in r²SCAN+rVV10, 0.35 (39%) in optB88-vdW and 0.16 (18%) in RPBE. On average rev-vdW-DF2 put the 7 from the gas 0.56 eV (77%) too low, the 5 splittings on the surface 0.29 eV (31%) too low and the 3 recombinations 0.28 eV (22%) too high. In rev-vdW-DF2, 29 differences between them of over 0.2 eV (0.87 on average) were 58% off, and 86% had the right sign. So rev-vdW-DF2 missed our pass mark (0.2 eV and 25%, with differences under 50% off and 85% right in sign). RPBE met it. Trends between faces are barely tested. No measured case had a halogen, a precursor or a large ligand, or was on Mo or a silicide.", "In all 26 whole reactions that were checked against tabulated enthalpies (of metal halides, carbonyls and RuO₄), all four methods put the way from the gaseous precursor to the film too far uphill, by a mean 1.6 to 1.9 eV a molecule (47% to 57% of the mean size). Their spread doesn't show this error, and how it's shared among the steps is unknown.", "A random 162 steps were searched again on PET-MAD alone, about three times as hard and from another seed. In rev-vdW-DF2 its top was over 0.1 eV lower (about 14% of a typical barrier) in 24, and that much higher in 11. Only 10 of the lower ones were converged saddles that lead to the products, and those were at most 0.5 eV lower.", "As a test of the program alone, VASP made r²SCAN+rVV10 single points on the same structures for 1099 steps of smaller fragments without spin. Its barriers differed from our DFT code's by a mean 0.004 eV (0.6% of their mean size), and by at most 0.03."], "outcome": "The top is a saddle that was converged on DFT's forces, with a negative curvature along its mode. DFT relaxations from its two sides gave the structures before and after it. Those could stop at 0.05 eV/Å, so either may be a shelf and no true minimum.", "top_above_the_reactants_eV": {"rev-vdW-DF2": 0.38, "r²SCAN+rVV10": 0.4, "optB88-vdW": 0.27, "RPBE": 0.03, "range": "0.37 eV, 137% of their mean size (0.13 eV without RPBE)"}, "reaction_energy_eV": {"rev-vdW-DF2": -0.16, "r²SCAN+rVV10": -0.15, "optB88-vdW": -0.13, "RPBE": -0.3, "range": "0.17 eV, 92% of their mean size (0.03 eV without RPBE)", "signs": "agree"}, "rates": {"about": "By transition-state theory, at kT/h over the highest in free energy of the top and the two sides, with no tunnelling, diffusion or count of equivalent paths. Where two fragments meet, a constant is per site, and is to be multiplied by both coverages. The adsorbate's atoms vibrate harmonically on a rigid slab, with imaginary modes and those under 50 cm⁻¹ raised to that, which understates the entropy of what is loosely bound.", "°C": [200, 300, 400], "forward": {"rev-vdW-DF2_zero_point_change_to_the_top_eV": -0.03, "rev-vdW-DF2_prefactor_over_the_top_at_300_°C_per_s": "1.1e+14", "log10_rate_constant_per_s": {"rev-vdW-DF2": [10.2, 11.0, 11.5], "r²SCAN+rVV10": [10.0, 10.8, 11.4], "optB88-vdW": [11.3, 11.9, 12.3], "RPBE": [13.0, 13.1, 13.1], "range": [3.0, 2.3, 1.7], "range_without_RPBE": [1.3, 1.1, 0.9]}}, "backward": {"rev-vdW-DF2_zero_point_change_to_the_top_eV": -0.01, "rev-vdW-DF2_prefactor_over_the_top_at_300_°C_per_s": "2.8e+13", "log10_rate_constant_per_s": {"rev-vdW-DF2": [7.7, 8.8, 9.5], "r²SCAN+rVV10": [7.6, 8.7, 9.4], "optB88-vdW": [9.1, 9.9, 10.5], "RPBE": [9.0, 9.6, 10.1], "range": [1.5, 1.2, 1.1], "range_without_RPBE": [1.5, 1.2, 1.1]}}}, "in_rev-vdW-DF2": {"apart": {"Ru(Me-amd)2(CO)*": "Ru to 2 Ru; N to 1 Ru (×4); C to 1 Ru (×2)", "Ru(Me-amd)2*": "Ru to 4 Ru; N to 1 Ru (×4); C to 1 Ru (×2)", "CO*": "C to 1 Ru"}, "along_the_path": {"before": {"eV_against_the_top_on_the_structures_mesh": -0.14, "parting_Ru1–O33_Å": 2.13, "bonded": "Ru to 3 Ru; N to 1 Ru (×3); C to 3 Ru"}, "top": {"eV_against_the_top_on_the_structures_mesh": 0.0, "parting_Ru1–O33_Å": 2.47, "bonded": "Ru to 3 Ru; N to 1 Ru (×3); C to 3 Ru"}, "after": {"eV_against_the_top_on_the_structures_mesh": -0.12, "parting_Ru1–O33_Å": 3.23, "bonded": "Ru to 3 Ru; N to 1 Ru (×3); C to 3 Ru"}}, "at_the_top": {"bonds_to_the_slab_Å": {"Ru1–Ru(s)": [2.49, 2.55, 2.81], "N6–Ru(s)": [2.19], "N21–Ru(s)": [2.11], "N27–Ru(s)": [2.19], "C32–Ru(s)": [2.06, 2.07, 2.13]}, "own_bonds_Å": {"Ru1–N6": 2.15, "C2–N6": 1.47, "N6–C7": 1.41, "C7–C8": 1.5, "Ru1–N12": 2.08, "C7–N12": 1.31, "N12–C13": 1.45, "C17–N21": 1.47, "N21–C22": 1.31, "C22–C23": 1.51, "Ru1–N27": 2.13, "C22–N27": 1.4, "N27–C28": 1.49, "C32–O33": 1.24}, "bader_charge_e": -0.67, "bader_charges_e": {"Ru1": 0.7, "C2": 0.31, "N6": -1.01, "C7": 0.93, "C8": 0.01, "N12": -1.13, "C13": 0.34, "C17": 0.31, "N21": -1.1, "C22": 0.96, "C23": 0.01, "N27": -1.01, "C28": 0.29, "C32": 0.42, "O33": -1.09}, "work_function_eV": {"clean": 5.29, "with_it": 3.74}, "d_band_centre_of_the_bonded_atoms_when_clean_eV": -1.46, "largest_move_of_a_slab_atom_Å": 0.18, "wavenumbers_cm-1": "130i 58 69 89 94 101 107 123 136 149 153 164 167 180 182 194 200 226 235 243 253 265 276 284 292 314 320 331 338 367 373 389 419 469 512 522 536 547 604 611 765 789 909 935 987 989 1001 1017 1064 1070 1074 1080 1081 1090 1095 1113 1119 1138 1249 1264 1344 1346 1355 1368 1374 1388 1390 1393 1402 1404 1410 1412 1418 1420 1429 1439 1439 1454 1456 1534 1560 2812 2846 2860 2912 2913 2919 2929 2955 2960 2977 2982 2988 2991 3004 3019 3025 3053 3087", "structure_Å": "Ru1 0.00 0.00 2.07; C2 1.45 -2.68 2.89; H3 1.41 -3.78 2.95; H4 1.53 -2.25 3.91; H5 2.36 -2.40 2.34; N6 0.27 -2.13 2.20; C7 -0.93 -2.29 2.91; C8 -1.40 -3.59 3.48; H9 -2.48 -3.73 3.35; H10 -1.17 -3.65 4.56; H11 -0.90 -4.42 2.96; N12 -1.44 -1.10 3.09; C13 -2.76 -0.86 3.62; H14 -2.73 -0.02 4.33; H15 -3.17 -1.74 4.13; H16 -3.44 -0.59 2.79; C17 -4.00 2.30 2.81; H18 -4.04 1.84 3.81; H19 -4.75 1.77 2.19; H20 -4.31 3.36 2.88; N21 -2.69 2.18 2.17; C22 -1.60 2.30 2.90; C23 -1.65 2.72 4.34; H24 -2.66 2.72 4.75; H25 -1.01 2.07 4.96; H26 -1.26 3.75 4.44; N27 -0.34 2.08 2.33; C28 0.75 2.80 3.05; H29 1.68 2.66 2.51; H30 0.90 2.41 4.08; H31 0.53 3.88 3.09; C32 2.71 0.39 1.38; O33 2.38 0.38 2.58; Ru(s) -1.36 -0.35 0.01; Ru(s) 1.40 -0.35 -0.03; Ru(s) -0.01 2.07 0.17; Ru(s) 0.05 -2.67 0.09; Ru(s) -2.70 2.04 0.07; Ru(s) 4.13 -0.35 0.09; Ru(s) 2.77 2.06 0.06"}}, "notes": ["Whatever has over nine atoms other than H is in a wider cell than the rest. Each energy is taken against its own cell's clean slab."], "run_times": ["a search for a fragment's poses with the learned potential PET-MAD (133 atoms): 683 s on 16 vCPUs (AMD EPYC).", "a search for a step's saddles with the learned potential PET-MAD, 2 runs (133 atoms): 1,487 to 1,925 s each on 16 vCPUs (AMD EPYC).", "rev-vdW-DF2 search for a saddle and its ends in our DFT code, with the learned potential PET-MAD choosing the steps, 2 runs (133 atoms): 931 to 1,937 s each on 16 vCPUs (AMD EPYC).", "rev-vdW-DF2 relaxation of a slab in our DFT code (100 atoms): 82 s on 16 vCPUs (AMD EPYC).", "rev-vdW-DF2 single point on a slab in our DFT code, with a search for lower electronic states, 3 runs (100 to 133 atoms): 47 to 876 s each on 16 vCPUs (AMD EPYC).", "r²SCAN+rVV10 single point on a slab in our DFT code, with a search for lower electronic states, 2 runs (100 to 133 atoms): 266 to 337 s each on 16 vCPUs (AMD EPYC).", "optB88-vdW single point on a slab in our DFT code, with a search for lower electronic states, 2 runs (100 to 133 atoms): 78 to 119 s each on 16 vCPUs (AMD EPYC).", "RPBE single point on a slab in our DFT code, with a search for lower electronic states, 2 runs (100 to 133 atoms): 54 to 78 s each on 16 vCPUs (AMD EPYC).", "searches for saddles and their ends with a learned potential, and not DFT (133 atoms): 31 s on one shared H100.", "rev-vdW-DF2 force constants of an adsorbate by finite differences in our DFT code, 6 runs (133 atoms): 1,115 to 1,510 s each on 16 vCPUs (AMD EPYC)."]}